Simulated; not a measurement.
{"formula": "CaCuScSe3", "space_group": "P2_1/m", "property": "quasiparticle band gap", "method": {"name": "G₀W₀ from r²SCAN with the DFT code's correction for the incomplete basis, without phonons or spin–orbit coupling, but for the values that name the coupling", "program": "The DFT code, with the basis correction from", "known_error": "In our tests on 40 compounds of Cu, G₀W₀ from r²SCAN with the basis correction and the self-energy's diagonal alone missed 26 measured band gaps by 0.3 eV on average (by 14% in the median) and by 0.8 at worst, and was too wide in 6 and too narrow in 20. It lay from 0.19 eV below to 0.78 eV above the 14 measured optical gaps, which excitons can lower, and differed from them by 7% in the median. Spin–orbit coupling was included in those tests."}, "notes": ["For the gap with spin–orbit coupling, each band edge is moved as the coupling moves it in r²SCAN.", "Excitons absorb light below this gap: by some tens of meV in a covalent semiconductor, by up to several tenths of an eV in an oxide, and by 1 to 4 eV where molecular ions or separate groups, such as NO₂⁻ or VO₄³⁻, hold them.", "Coordinates of k are in the reciprocal axes of the conventional cell."], "values": {"band_gap_eV": 1.59, "gap_type": "indirect, but nearly direct", "valence_top_at": "Γ", "conduction_bottom_at": "zone-boundary point k = (0, 0, 0.5)", "least_direct_gap_eV": 1.61, "least_direct_gap_at": "Γ", "numerical_error_eV": 0.25, "quasiparticle_weight_at_valence_top": 0.73, "quasiparticle_weight_at_conduction_bottom": 0.75, "gap_between_the_same_states_in_r²SCAN_eV": 0.58, "gap_between_the_same_states_with_bare_exchange_eV": 10.1, "band_gap_with_spin_orbit_eV": 1.58, "least_direct_gap_with_spin_orbit_eV": 1.59}, "structure": {"cell": {"a": 7.959, "b": 3.889, "c": 8.827, "beta": 103.99}, "sites": [["Ca", "2e", 0.1953, 0.25, 0.2491], ["Cu", "2e", 0.0807, 0.25, 0.5837], ["Sc", "2e", 0.6757, 0.25, 0.1671], ["Se", "2e", 0.0969, 0.25, 0.8627], ["Se", "2e", 0.5664, 0.25, 0.8448], ["Se", "2e", 0.7554, 0.25, 0.4798]], "relaxed_in": "r²SCAN", "starting_structure": "a calculated one from the Alexandria database"}, "ground_state": {"method": "r²SCAN", "program": "dft", "energy_above_hull_meV_per_atom": 0, "band_gap_eV": 0.58, "magnetic_order": "none"}, "notes_on_the_results": {"notes": ["Other k-points, in another valley or along a flat band, lie so near an edge in energy that whether the gap is direct is too close to tell. Taken at face value, the valence band is 0.03 eV lower at a point near k = (0.13, 0, −0.38) than at Γ, and the conduction band is 0.01 eV higher at Γ than at the zone-boundary point k = (0, 0, 0.5).", "On 30 k-points, with the screening and the empty bands cut off at 100 eV, G₀W₀'s gap is an unconverged 1.28 eV between the final edge states. Extrapolating the mesh, from 12 and 30 points, changes that by 0.00 eV. The DFT code's own correction for the incomplete basis, taken from two further runs on that finer mesh, one without it and one with it and with the program's own choice of bands and screening cutoff, changes it by +0.31 eV. The numerical error is about ±0.25 eV, mostly from the basis. The basis's share of that error isn't measured for this crystal, but is taken as 40% of the correction, and at least 0.25 eV.", "G₀W₀ more than doubles r²SCAN's gap, so it depends more than usual on that start. In our tests on 14 such crystals (with an extrapolated basis), a start from HSE06 gave 0.1 to 1.3 eV more, with a median of 0.45.", "The compact d levels of Cu converge very slowly with the basis in GW, so where they form a band edge, the gap rests on the DFT code's correction for that basis, and may be off by a few tenths of an eV.", "Spin–orbit coupling changes r²SCAN's gap by under 0.02 eV.", "As is usual, this G₀W₀ takes only the self-energy's diagonal, and linearises the quasiparticle equation. The weights Z are from the runs without the basis correction.", "The DFT code gives the quasiparticle levels and their correction for the basis, and our own scripts extrapolate them in k-points and interpolate them onto a denser mesh of k-points."]}, "run_times": {"this_property": ["G₀W₀@r²SCAN quasiparticle energies with their ground state (12 atoms, 12 k-points, 690 bands, 100 eV screening cutoff): 78 s on 4 vCPUs (Intel Xeon).", "G₀W₀@r²SCAN quasiparticle energies with their ground state (12 atoms, 30 k-points, 690 bands, 100 eV screening cutoff): 46 s on 16 vCPUs (Intel Xeon).", "r²SCAN single point with band energies (12 atoms, 80 k-points, bands at 14 k-points): 39 s on 4 vCPUs (Intel Xeon).", "G₀W₀@r²SCAN quasiparticle energies without the basis correction, with their ground state (12 atoms, 30 k-points, 690 bands, 100 eV screening cutoff): 5.3 min on 4 vCPUs (Intel Xeon).", "G₀W₀@r²SCAN quasiparticle energies with the basis correction, with their ground state (12 atoms, 30 k-points, 445 bands, 100 eV screening cutoff): 4.5 min on 4 vCPUs (Intel Xeon).", "r²SCAN+SOC single point with band energies (12 atoms, 60 k-points, with a search for the band edges over many further k-points): 35 s on 16 vCPUs (Intel Xeon).", "Together these used 69 vCPU-minutes."]}}